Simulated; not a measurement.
{"formula": "SbSiSe3", "space_group": "R-3", "property": "Mössbauer parameters", "of": {"nucleus": "121Sb"}, "method": {"name": "r²SCAN+rVV10", "program": "dft", "known_error": "In our tests its isomer shifts missed 16 measured ones by 0.5 mm/s on average, and its quadrupole couplings missed 83 measured ones of various elements, three of them Sb's, by 10% in the median."}, "notes": ["The parameters are for atoms at rest. Velocities are for the γ ray of 37.13 keV. The coupling is eQVzz, for the ground level's tabulated quadrupole moment Q of −543 mb (Stone, IAEA, INDC(NDS)-0833, 2021).", "The isomer shift is against InSb, from the density at the nucleus by a straight line that is fitted to the measured shifts of 16 sites. In our tests that line put InSb itself at +0.47 mm/s, and not at zero. How well it ranks similar crystals hasn't been tested.", "Spin–orbit coupling is left out, which can move the gradients at and beside Sb. In our tests it moved some heavy elements' by next to nothing, and Bi's in Bi₂Se₃ by over half.", "The remaining notes are on the crystal's structure and ground state.", "Without spin–orbit coupling, a narrow gap in r²SCAN+rVV10 of a compound of Sb, Te, Hg or Tl can be too wide as well as too narrow."], "values": {"sites": {"Sb": {"isomer_shift_mm_per_s": -8.29, "quadrupole_coupling_mm_per_s": -1.65, "Vzz_1e21_V_per_m2": 3.77, "asymmetry": 0, "Vzz_axis": "along c"}}}, "structure": {"cell": {"a": 6.701, "c": 20.375}, "sites": [["Sb", "6c", 0, 0, 0.1663], ["Si", "6c", 0, 0, 0.4439], ["Se", "18f", 0.0004, 0.3259, 0.5902]], "relaxed_in": "r²SCAN+rVV10", "starting_structure": "a guess, made by putting other elements into a known structure and scaling its cell"}, "ground_state": {"method": "r²SCAN+rVV10", "program": "dft", "energy_above_hull_meV_per_atom": 24, "magnetic_order": "none"}, "notes_on_the_results": {"notes": ["By Löwdin's projections, Sb's valence shell holds 1.97 s and 2.43 p electrons, of which the p orbital along the axis of Vzz holds 0.78 electrons, and the two across it 0.82 each on average. These counts move charge from anions to cations, so they compare only between sites with like neighbours, and to about 0.03 electron. In our tests an imbalance of under 0.2 electron followed the gradient poorly. In a few test crystals an s electron was worth about −19 mm/s of shift, and a p electron +1."]}, "run_times": {"this_property": ["r²SCAN+rVV10 single point with electric field gradients (10 atoms, 196 k-points): 18 s on 4 vCPUs (AMD EPYC).", "r²SCAN+rVV10 single point (10 atoms, 196 k-points): 25 s on 4 vCPUs (AMD EPYC).", "Together these used 2.9 vCPU-minutes."]}}